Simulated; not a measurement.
{"formula": "CaCd2NpO6", "space_group": "R3", "property": "orbital make-up of the electronic states", "method": {"name": "r²SCAN+U (U = 1 eV on Np), with Löwdin's projections of the states", "program": "dft", "known_error": "We haven't tested it with a U on an f shell, and without a U another choice of orbitals often changes a share by 10 to 60% of itself, and typically moves a centre by 0.1 eV, or by 0.3 for an early metal's d and 0.7 for a metal's p."}, "notes": ["The DFT code projects the states on free atoms' orbitals, made orthogonal by Löwdin's method, and our own script averages over energy, so counts and shares are approximate.", "A shell's centre is the mean energy of the middle 80% of its filled states, over all its element's atoms, and its marks are the means around their 10% and 90% points. Its count includes its share of the bonds, so a formally empty shell has one too.", "What a shell has below the lowest energy that is counted, as in the 2s bands of N, O and F, is left out, so its count can be short.", "In our tests against measurement (in arXiv:1505.05245 and arXiv:2007.11150), r²SCAN put the d states of Zn and Cd 1.6 to 3.2 eV too high.", "Energies are from the valence-band top, and states are counted down to −12 eV, or −17 for Cd 4d. A shell may have gaps between its marks, so its centre is a mean and needn't be a level. Weight in a distant band can pull a mark far out, and the centre too.", "The U lowers the filled states of the shell that it acts on and raises the empty ones, so these figures depend on its size.", "In reality the 5f states of Np are much changed by spin–orbit coupling and by correlation, which are left out, so their figures are only a rough guide.", "The shares of the highest filled and the lowest empty state are means over any states that are degenerate with them. Those within 0.3 eV can differ, since a flatter band nearby can outweigh that state.", "The rest of the states lies in shells that aren't named, such as most elements' outer s, or in no orbital, as between the atoms. Most metals' empty p shells aren't projected on, so their neighbours' counts and shares take in part of that weight.", "The empty d shell of Ca is projected on for the shares, and not for the counts.", "The d shells of Ca and Np are wide enough to take in part of the neighbours' states, so their weight in the filled states can be too high.", "The remaining notes are on the crystal's structure and ground state.", "The ground state's moments on neptunium are the spins alone, without the orbital moments that spin–orbit coupling brings. The real moments on neptunium, and their order, may be quite different, or they may vanish.", "With spin–orbit coupling a gap in r²SCAN+U is usually too narrow, so it needn't be nearer the real one than the gap without.", "r²SCAN+U can choose the wrong magnetic order, or give one to a crystal that really has none."], "caution": "The crystal's structure or ground state is in some doubt; see the notes after the results.", "values": {"filled_shells": {"Cd 4d": {"electrons_per_atom": 9.9, "centre_eV": -6.41, "lower_mark_eV": -6.7, "upper_mark_eV": -5.2}, "Np 6d": {"electrons_per_atom": 1.7, "centre_eV": -3.15, "lower_mark_eV": -5.0, "upper_mark_eV": -1.8}, "Np 5f": {"electrons_per_atom": 3.5, "centre_eV": -1.19, "lower_mark_eV": -2.7, "upper_mark_eV": -0.2}, "O 2p": {"electrons_per_atom": 4.9, "centre_eV": -1.78, "lower_mark_eV": -3.9, "upper_mark_eV": -0.3}}, "shares_within_0.3_eV_of_the_valence_band_top_percent": {"O 2p": 67, "Np 5f": 24, "Cd 4d": 4, "Ca 3d": 1, "the rest": 4}, "shares_within_0.3_eV_of_the_conduction_band_bottom_percent": {"Np 5f": 85, "O 2p": 10, "Ca 3d": 1, "the rest": 4}, "shares_of_the_highest_filled_state_percent": {"O 2p": 84, "Cd 4d": 5, "Np 5f": 3, "Ca 3d": 1, "the rest": 6}, "shares_of_the_lowest_empty_state_percent": {"Np 5f": 84, "O 2p": 4, "Ca 3d": 1, "the rest": 10}, "other_spins_edge_below_the_valence_band_top_eV": 0.02, "other_spins_edge_above_the_conduction_band_bottom_eV": 0.14, "top_and_bottom_have_opposite_spins": true}, "structure": {"cell": {"a": 5.696, "c": 15.1}, "sites": [["Ca", "3a", 0, 0, 0], ["Cd", "3a", 0, 0, 0.2145], ["Cd", "3a", 0, 0, 0.7217], ["Np", "3a", 0, 0, 0.5072], ["O", "9b", 0.0137, 0.7233, 0.5932], ["O", "9b", 0.0397, 0.339, 0.1016]], "relaxed_in": "r²SCAN+U (U = 1 eV on Np)", "starting_structure": "a calculated one from the Alexandria database"}, "ground_state": {"method": "r²SCAN+U", "program": "dft", "energy_above_hull_meV_per_atom": 34, "magnetic_order": "ferromagnetic", "kind_of_order_is_decided_in_this_method": false}, "notes_on_the_results": {"notes": ["The remaining notes are on the crystal's structure and ground state.", "The magnetic order is undecided, since the lowest states are too close to rank with confidence.", "The electrons with a U may settle in several states, and this is the lowest that a search found in this cell."]}, "run_times": {"this_property": ["r²SCAN+U single point with density of states, 2 runs (10 atoms, 6×6×6 k-mesh, 12×12×12 k-mesh for the density of states, spin-polarised): 49 s to 2.4 min each on 16 vCPUs (Intel Xeon).", "Of these, the runs added for the analysis of the shells (methods run: r²SCAN+U) used 38 vCPU-minutes.", "Of these, the runs added for the analysis of the band edges (methods run: r²SCAN+U) used 13 vCPU-minutes.", "A calculation may also rest on runs that weren't added for it."]}}